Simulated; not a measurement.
{"formula": "Li4MgMnO6", "space_group": "C2", "property": "band gap", "method": {"name": "HSE06, without phonons or spin–orbit coupling", "program": "The DFT code, with its own PAW data", "known_error": "In our tests on 44 magnetic insulators of 3d metals, HSE06 missed the measured gap, mostly an edge of absorption, by 0.7 eV on average, and was usually too wide."}, "notes": ["HSE06 can hold up moments and open a false gap in a compound that is really a metal, as many with one d electron or a mixed valence are.", "The remaining notes are on the crystal's structure and ground state.", "r²SCAN+U can choose the wrong magnetic order, or give one to a crystal that really has none."], "caution": "The crystal's structure or ground state is in some doubt; see the notes after the results.", "values": {"band_gap_eV": 0.17, "gap_type": null, "least_direct_gap_eV": null, "sizes_of_the_largest_moments_within_atomic_spheres_μB": {"Mn": 2.71, "O": 0.54}}, "structure": {"cell": {"a": 5.056, "b": 8.705, "c": 4.899, "beta": 109.77}, "sites": [["Li", "2a", 0, 0, 0], ["Li", "2a", 0, 0.311, 0], ["Li", "2a", 0, 0.6566, 0], ["Li", "2b", 0, 0.1582, 0.5], ["Mg", "2b", 0, 0.8241, 0.5], ["Mn", "2b", 0, 0.4894, 0.5], ["O", "4c", 0.2302, 0.6466, 0.7303], ["O", "4c", 0.23, 0.4893, 0.266], ["O", "4c", 0.2347, 0.3383, 0.7342]], "relaxed_in": "r²SCAN+U (U = 1.7 eV on Mn)", "starting_structure": "a calculated one from the Open Quantum Materials Database"}, "ground_state": {"method": "r²SCAN+U", "program": "dft", "energy_above_hull_meV_per_atom": 135, "band_gap_eV": 0.0, "magnetic_order": "ferromagnetic"}, "notes_on_the_results": {"notes": ["By itself the majority spin has a gap of 0.17 eV, and the minority spin one of 4.88.", "The band edges were sought over the whole zone, but the least direct gap wasn't.", "HSE06's state is the lowest that the DFT code found in a search among other orbitals, spin states and valences, in the ground state's cell and magnetic order.", "It lies 3.1 meV per atom below the state that HSE06 reaches without a search, which has no gap.", "Atoms of O whose moments are alike in size in r²SCAN+U, at about 0.28 μB, have from 0.14 to 0.52 μB in it.", "Its electrons have less symmetry than the structure, which wasn't relaxed in that state.", "A distortion would probably widen the gap.", "The search can miss a lower state, and doesn't try orders of the charges or orbitals that need a larger cell.", "The gap is from a k-mesh of 135 points, and changes by under 1% on one of 336.", "The remaining notes are on the crystal's structure and ground state.", "The crystal comes out as a metal with its U, which suits insulators: a U favours moments, and an order of charges or orbitals that would open a gap can be missed."]}, "run_times": {"this_property": ["HSE06 single point (12 atoms, 135 k-points, spin-polarised): 56 s on 16 vCPUs (Intel Xeon).", "HSE06 search for a lower state of the electrons (12 atoms, 135 k-points, spin-polarised): 6.5 min on 16 vCPUs (Intel Xeon).", "HSE06 single point with a search for the band edges (12 atoms, 135 k-points, spin-polarised): 40 s on 16 vCPUs (Intel Xeon).", "HSE06 single point with a search for the band edges, on a denser k-mesh (12 atoms, 336 k-points, spin-polarised): 1.8 min on 16 vCPUs (Intel Xeon).", "Together these used 2.7 vCPU-hours."]}}